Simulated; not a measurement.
{"property": "adsorption energy", "adsorbate": "SiMe3(NMe2)", "adsorbate_name": "(dimethylamino)trimethylsilane", "adsorbate_formula": "C5H15NSi", "surface": "bare Au(111)", "series": ["Adsorption of SiMe3(NMe2) on the close-packed faces of bare metals, changing the metal"], "definition": "The energy of the slab with one adsorbate, less those of the relaxed clean slab and the free adsorbate, so that a negative one means binding. It has no zero-point, thermal or spin–orbit term.", "method": "Plane-wave PAW DFT, with a dipole correction and Gaussian smearing of 0.2 eV, extrapolated to none. r²SCAN+rVV10 relaxed the slabs at a cutoff of 570 eV with a shifted 2×2 mesh, and their energies are single points with a shifted 4×4 mesh. rev-vdW-DF2 and vdW-DF2 each relaxed the lowest structure and its references again, with no search of its own (so a looser form may be lower in it) and with the slab scaled to its own lattice, at 510 eV (570 for vdW-DF2). The free adsorbate is in a box, at Γ with 0.01 eV of smearing, relaxed from a conformer that the learned potential OrbMol chose. The DFT code's cutoffs are the middle of a smooth edge, and its single points have its search for lower electronic states. The slab's runs have no spin.", "slab": "The slab was cut from the bulk crystal, with 4 atomic layers. The lowest 2 are held at the bulk's places. Its cell has 64 Au, and one adsorbate on one side, which is 0.86 per nm².", "search": "The learned potential PET-MAD with D3 and another learned potential proposed poses from 240 starts and 48 further moves. DFT took a few steps in 10 trials, and went on to relax 4. The search was for the whole molecule, and didn't look for its reactions, whose products may lie much lower. Starts were put in contact, so a barrier may lie between the gas and a structure here.", "known_errors": "Against 16 measured energies of NH₃ and small organic molecules on Cu, Ag, Au and Pt, r²SCAN+rVV10 failed our check. It missed them by 0.22 eV on average (31% of their mean), always binding too strongly, and changes between like cases by 0.22 eV (42%). The other methods' errors in the energies were 11% in rev-vdW-DF2, 34% in vdW-DF2 and 55% in RPBE (4 cases). None of those adsorbates had Si. Against the RPA on its own structures, on Cu, Ru, Mo and TiN, r²SCAN+rVV10 bound molecules more strongly by 0.42 eV on average (44%, in 38 cases), and atoms and radicals by 0.45 eV (12%, in 17). rev-vdW-DF2 did so by 21% and 13%. In 70 random cases, two searches that were at least as thorough as this one differed by over 0.05 eV in five (by up to 1.2 eV, or about 50%), and in a sixth only one of them found a minimum with the molecule whole. So a lower structure is missed in a few per cent or more. In 25 cases, 1.3 to 2 times the area moved the energy by 0.02 eV on average (1%), and 0.19 at most. On ten metallic faces two more held layers moved CO's and O's energies by 0.06 eV on average (2%), and by 0.13 at most.", "notes": ["The slab lacks the real face's herringbone reconstruction."], "adsorption_energy_eV": {"r²SCAN+rVV10": -1.0, "rev-vdW-DF2": -0.8, "vdW-DF2": -0.7}, "agreement": "The 3 functionals agree on the sign. They span 0.30 eV, or 30% of r²SCAN+rVV10's value.", "log10_of_the_desorption_rate_per_s": {"about": "Only an estimate, which takes the binding energy for the barrier. Its prefactor of 1e16 per second is assumed, and could be off by two or three powers of ten. Each 0.1 eV of error in the energy is about another, and r²SCAN+rVV10 mostly binds too strongly, so the true rate is probably higher, and may lie outside the range. A reaction may come first.", "150 °C": {"r²SCAN+rVV10": 4, "range_over_the_functionals": [4, 8]}, "300 °C": {"r²SCAN+rVV10": 7, "range_over_the_functionals": [7, 10]}}, "in_r²SCAN+rVV10": {"geometry": {"about": "A bond here is a distance within 0.4 Å of the sum of two covalent radii, or 0.3 Å with H, and a partial one within about 0.7 Å.", "binding": "Its N is near enough to the surface's Au for a long or partial bond.", "bonds_to_the_surface": {"adsorbate N (which had bonds to 2 C and 1 Si) to surface Au": {"ang": [2.69], "bond_index_ICOBI": [0.12]}}, "height_of_its_lowest_N_over_the_outermost_Au_ang": 2.82, "its_most_changed_bonds_free_and_adsorbed_ang": {"Si–N": [[1.735, 1.788]], "C–N": [[1.449, 1.468], [1.449, 1.467]]}, "angles_free_and_adsorbed_deg": {"at its bonded N": [[111.6, 120.0, 120.1], [109.0, 112.1, 112.6]]}, "largest_move_in_the_slab_but_for_H_ang": {"Au": 0.15}, "shortest_distance_to_its_periodic_images_ang": 6.03}, "parts_of_the_energy_eV": {"straining_the_slab": 0.05, "straining_the_adsorbate": 0.13, "between_its_periodic_images_without_the_slab": 0.0, "joining_the_two_in_those_shapes": -1.18}, "rVV10's_term_within_the_whole_eV": -0.64, "bader_charges_e": {"net_on_the_adsorbate's_atoms": 0.12, "at_its_closest_bonds_before_and_after": {"adsorbate N (which had bonds to 2 C and 1 Si)": [-1.51, -1.4], "surface Au": [-0.03, 0.05]}}, "dipole_of_the_free_adsorbate_debye": 0.21, "work_function_clean_and_covered_eV": [5.26, 4.28], "d_band_centre_of_the_clean_site_from_the_fermi_level_eV": {"Au": -3.66}, "structure": {"about": "In Å, from the slab's nearest atom, with z along the outward normal.", "cell_ang": [[11.597, 0.0, 0.0], [-5.799, 10.044, 0.0], [0.0, 0.0, 28.0]], "adsorbate": ["Si 0.30 -2.11 3.80", "C -0.17 -0.38 3.30", "H -0.77 -0.38 2.39", "H -0.79 0.07 4.09", "H 0.68 0.27 3.14", "C -1.10 -3.31 3.53", "H -2.03 -2.87 3.90", "H -0.95 -4.26 4.06", "H -1.25 -3.53 2.47", "C 0.76 -2.10 5.61", "H 1.16 -3.06 5.96", "H -0.13 -1.88 6.21", "H 1.50 -1.32 5.84", "C 2.02 -4.09 3.10", "N 1.72 -2.67 2.86", "C 2.92 -1.88 3.13", "H 1.16 -4.71 2.84", "H 2.29 -4.28 4.15", "H 2.87 -4.40 2.48", "H 2.74 -0.82 2.92", "H 3.74 -2.20 2.48", "H 3.26 -1.99 4.17"], "nearest_atoms_of_the_slab": ["Au 0.00 0.00 0.00", "Au 4.37 -2.54 0.01", "Au 2.92 -5.06 0.00", "Au -1.48 -2.54 0.01", "Au 1.42 -2.53 0.19", "Au 2.90 -0.01 0.03", "Au -0.01 -5.06 0.03", "Au -2.91 -0.02 0.03", "Au -2.91 -5.05 0.04", "Au -1.45 2.48 0.04", "Au 5.80 -0.03 0.04", "Au 5.80 -5.05 0.04", "Au 1.45 2.49 0.05"]}}, "as_the_other_functionals_relaxed_it": {"rev-vdW-DF2": {"lattice_longer_by_percent": 0.8, "binding": "No atom of it is within bonding distance of the surface, and it has no ordinary hydrogen bond.", "distance_from_its_N_to_Au_ang": 2.81}, "vdW-DF2": {"lattice_longer_by_percent": 6.2, "binding": "No atom of it is within bonding distance of the surface, and it has no ordinary hydrogen bond.", "distance_from_its_H_to_Au_ang": 2.67}}, "orbital_levels_from_the_vacuum_eV": {"about": "An empty level within 1.2 eV of the vacuum is left out.", "r²SCAN+rVV10": {"free_adsorbate": {"highest_filled": -4.97}}}, "runs_below": "They are those on the slab with its adsorbate, and any that ran out of memory. The references' had like inputs, and are left out with their warnings. The first steps were stopped after six on purpose, which the DFT code can call a failure.", "run_times": ["relaxations with a learned potential, and not DFT (86 atoms): 26 s on one shared H100.", "search for poses with the learned potential PET-MAD-S 1.6.0 and D3 (86 atoms): 1,045 s on 16 vCPUs (AMD EPYC).", "r²SCAN+rVV10 first steps from several poses in the DFT code, 3 runs (86 atoms): 780 to 2,183 s each on 8 vCPUs (AMD EPYC, Intel Xeon).", "r²SCAN+rVV10 relaxation, 4 runs (86 atoms): 149 to 823 s each on 8 vCPUs (AMD EPYC, Intel Xeon).", "r²SCAN+rVV10 single point, 2 runs (86 atoms): 278 to 861 s each on 16 vCPUs (AMD EPYC).", "rev-vdW-DF2 relaxation (86 atoms): 709 s on 8 vCPUs (Intel Xeon).", "rev-vdW-DF2 single point (86 atoms): 210 s on 16 vCPUs (Intel Xeon).", "vdW-DF2 relaxation (86 atoms): 947 s on 8 vCPUs (Intel Xeon).", "vdW-DF2 single point (86 atoms): 187 s on 16 vCPUs (AMD EPYC)."]}